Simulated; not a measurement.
{"formula": "C6H8ClCuN2", "space_group": "C2/c", "property": "spin–orbit splittings at the band edges", "method": {"name": "r²SCAN with spin–orbit coupling", "program": "dft", "known_error": "In our tests on 11 semiconductors with no atom heavier than tellurium, r²SCAN's split-off energies were typically 5% under the measured ones (in Carrier and Wei, arXiv:cond-mat/0403409), while its gaps are usually too narrow, and its spin splittings have had only one test against measurement (Sakano et al., arXiv:1205.3005)."}, "notes": ["The bands, and so the gap, were made self-consistent with spin–orbit coupling, with no atom moved.", "The crystal has an inversion, which with time reversal keeps every level twofold, so no band's spins are split.", "Coordinates of k are in the reciprocal axes of the conventional cell.", "The remaining notes are on the crystal's structure and ground state.", "r²SCAN binds monovalent Cu in halides too weakly against divalent Cu and the metal, by 0.3 to 0.5 eV for each Cu atom in our tests against measurement. So it makes the real CuCl, CuBr and CuI unstable, and halides with less Cu too stable.", "r²SCAN+rVV10 puts Cu's and Ag's filled d levels too high, so such a compound's gap is typically 0.6 to 1.1 eV too narrow, and can close."], "values": {"r²SCAN_gap_without_the_coupling_eV": 1.49, "r²SCAN_gap_with_the_coupling_eV": 1.48, "valence_top_at": "zone-boundary point k = (1, 0, 0)", "conduction_bottom_at": "zone-boundary point k = (1, 0, 0)", "valence_spin_splitting_meV": 0, "valence_spin_splitting_coefficient_α_eV_Å": 0, "conduction_spin_splitting_meV": 0, "conduction_spin_splitting_coefficient_α_eV_Å": 0}, "structure": {"cell": {"a": 18.705, "b": 6.97, "c": 12.394, "beta": 118.03}, "sites": [["N", "8f", 0.1305, 0.0889, 0.0436], ["N", "8f", 0.1385, 0.061, 0.7577], ["H", "8f", 0.0083, 0.2374, 0.0888], ["H", "8f", -0.007, 0.3233, 0.6074], ["H", "8f", 0.0378, 0.0787, 0.3493], ["H", "8f", 0.0816, 0.3972, 0.7406], ["H", "8f", 0.0706, 0.4462, 0.5929], ["H", "8f", 0.0851, 0.2983, 0.4173], ["H", "8f", 0.196, 0.3192, 0.1497], ["H", "8f", 0.2014, 0.189, 0.3413], ["Cu", "8f", 0.1623, 0.1529, 0.9181], ["C", "8f", 0.049, 0.1787, 0.4232], ["C", "8f", 0.0589, 0.3412, 0.6482], ["C", "8f", 0.0937, 0.0777, 0.5423], ["C", "8f", 0.0985, 0.1547, 0.6504], ["C", "8f", 0.168, 0.1835, 0.1507], ["C", "8f", 0.1714, 0.1111, 0.2559], ["Cl", "8f", 0.1996, 0.4784, 0.9585]], "relaxed_in": "r²SCAN+rVV10", "starting_structure": "a measured one from the Crystallography Open Database"}, "ground_state": {"method": "r²SCAN+rVV10", "program": "dft", "energy_above_hull_meV_per_atom": 190, "magnetic_order": "none"}, "notes_on_the_results": {"notes": ["Without the coupling, neither edge is a threefold level that lies clear of the other bands, so no split-off energy is given.", "The remaining notes are on the crystal's structure and ground state.", "Its volume ends 5% smaller than in the measured structure from which it began. The calculation leaves out thermal and zero-point expansion."]}, "run_times": {"this_property": ["r²SCAN single point, 2 runs (72 atoms): 12 s (24 k-points) and 18 s (60 k-points) on 16 vCPUs (AMD EPYC).", "r²SCAN single point with band energies, 2 runs (72 atoms, 24 k-points): 18 s (bands at 23 k-points) and 24 s (bands at 52 k-points) on 16 vCPUs (AMD EPYC).", "r²SCAN+SOC single point with band energies (72 atoms, 24 k-points, with a search for the band edges over many further k-points): 48 s on 16 vCPUs (AMD EPYC).", "Together these used 32 vCPU-minutes."]}}